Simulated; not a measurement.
{"formula": "Ba3La2(CO3)5F2", "space_group": "C2/m", "property": "lattice thermal conductivity", "of": {"temperature_K": 600}, "method": {"name": "the phonons' Boltzmann equation with three-phonon, four-phonon and isotope scattering, and wave-like tunnelling between branches, on forces from r²SCAN", "program": "The DFT code, phono3py 4.13 and FourPhonon 1.3, with our own scripts for the force constants", "known_error": "In our tests near 300 K, some in PBEsol, crystals that were too anharmonic for this method or had imaginary modes came out at 0.3 to 4 times the measured value."}, "notes": ["An element's sites are numbered in the order in which the structure lists them.", "Wavevectors q are in the reciprocal axes of the conventional cell.", "The remaining notes are on the crystal's structure and ground state.", "The gap in r²SCAN is typically 20 to 30% too narrow, by our tests."], "caution": "Some of these results are doubtful; see the notes after them.", "structure": {"cell": {"a": 21.49, "b": 5.106, "c": 13.275, "beta": 94.81}, "sites": [["Ba", "2a", 0, 0, 0], ["Ba", "2d", 0, 0.5, 0.5], ["Ba", "4i", 0.1862, 0, 0.5954], ["Ba", "4i", 0.3075, 0, 0.8995], ["La", "4i", 0.1001, 0, 0.3155], ["La", "4i", 0.3948, 0, 0.2121], ["C", "4i", 0.0414, 0, 0.6996], ["C", "4i", 0.1503, 0, 0.9612], ["C", "4i", 0.254, 0, 0.2244], ["C", "4i", 0.3391, 0, 0.5969], ["C", "4i", 0.4516, 0, 0.8545], ["O", "4i", 0.0993, 0, 0.7336], ["O", "4i", 0.1943, 0, 0.2194], ["O", "4i", 0.2058, 0, 0.0036], ["O", "4i", 0.3974, 0, 0.6305], ["O", "4i", 0.4905, 0, 0.1131], ["O", "8j", 0.0125, 0.2182, 0.6858], ["O", "8j", 0.0779, 0.2817, 0.1584], ["O", "8j", 0.1211, 0.2178, 0.9426], ["O", "8j", 0.1895, 0.2808, 0.4167], ["O", "8j", 0.2153, 0.2832, 0.7754], ["F", "4i", 0.073, 0, 0.4861], ["F", "4i", 0.3747, 0, 0.388]], "relaxed_in": "r²SCAN", "starting_structure": "a measured one from the Crystallography Open Database"}, "values": {"conductivity_W_per_m_K": null}, "ground_state": {"method": "r²SCAN", "program": "dft", "energy_above_hull_meV_per_atom": 0, "magnetic_order": "none"}, "notes_on_the_results": {"notes": ["The conductivity isn't settled, since the calculation gives its phonons a mean width of 15.6% of their frequencies, counting none as over 100%, which is too wide for the method, whose limit is 8%. That width may be the method's error, since the crystal has stiff bonds, with phonons up to 1547 cm⁻¹, and where such bonds swing, as in a molecular ion, this method can overstate four-phonon scattering. Without four-phonon scattering, whose calculated rates are unsure once they are so high, the mean width would be 6.2%. The fitted force constants give no imaginary phonon.", "The solution itself came to 0.76 W/(m K), as a mean over directions. That and the figures below may be far off, and count as no values. In our tests, crystals that were too anharmonic mostly came out at 0.4 to 0.9 times their measured conductivities, but CuI at 4 times. The force constants were fitted to the forces in 70 randomly displaced supercells, with Born charges found by perturbation theory with r²SCAN.", "By direction, the solution came to 0.85 W/(m K) along a, 0.77 along b and 0.65 along c, and its principal values are 0.64, 0.77 and 0.87. The lowest lies 13° from c.", "The heat capacity is 2.61 MJ/(m³ K). In displacements as large as classical thermal motion's, the cubic forces are 19% of the harmonic ones. The strongest bonds set that figure, which says little of a loosely held atom. Over all the modes, most of which carry little heat, the phonons' widths are on average 15.6% of their frequencies, and would be 6.2% without four-phonon scattering. Four-phonon collisions make 32% of the scattering of those that carry the heat.", "Half of the heat is carried by phonons below 40 cm⁻¹, and nine tenths below 176, in a spectrum that reaches 1547 and whose widest gap runs from 351 to 678. Half is carried by free paths of over 4.0 nm, in modes that hold 0.39% of the heat capacity. Half is carried by phonons that are faster than 2.3 km/s, and half by those that live longer than 1.7 ps. These medians follow whichever modes still carry the heat, so more scattering can raise them.", "By frequency, in steps of 50 cm⁻¹ from zero, the shares of the heat are 66, 20, 3, 3, 3 and 2%, with 4% above 300. By branch, counted from the lowest at each wavevector, the first 6 carry 24, 25, 16, 4, 3 and 2%, and the other 156 together 27%.", "These are the 8 modes with the largest shares of the heat on this mesh of 90 wavevectors, each with its number of equivalent wavevectors, its frequency, speed and lifetime, and their joint share: branch 3 at q = (1/3, 0, 0), ×2, 29 cm⁻¹, 5.5 km/s, 6.1 ps, 8.1%; branch 2 at q = (1/3, 0, −1/3), ×2, 26 cm⁻¹, 2.7 km/s, 6.2 ps, 3.7%; branch 3 at q = (1/3, 0, −1/3), ×2, 42 cm⁻¹, 3.5 km/s, 3.4 ps, 3.6%; branch 2 at q = (0, 0, 1/3), ×2, 22 cm⁻¹, 2.8 km/s, 4.5 ps, 3.4%; branch 1 at q = (0, 0, 1/3), ×2, 20 cm⁻¹, 2.3 km/s, 6.5 ps, 3.3%; branch 1 at q = (1/3, 0, 1/3), ×2, 28 cm⁻¹, 2.7 km/s, 5.9 ps, 3.3%; branch 2 at q = (1/3, 0, 0), ×2, 14 cm⁻¹, 2.8 km/s, 9.5 ps, 3.2%; branch 1 at q = (1/3, 0, 0), ×2, 12 cm⁻¹, 2.4 km/s, 12 ps, 3.1%. The modes nearest Γ also stand for the longer waves that the mesh misses, so their shares, and those of the lowest frequencies, depend on the mesh. The four-phonon rates are sampled at random, so the lifetime and share of a mode that is scattered mostly that way can be far off.", "It would be 20% higher without four-phonon scattering, the same with one isotope of each element, and the same by relaxation times. Tunnelling between modes gives 70% of it, or 0.53 W/(m K), which is left out of the shares of the heat above. Our own correction for the longest sound waves, which phono3py's mesh samples poorly, gives 3% of the conductivity. In grains of 100 nm, whose walls scatter every phonon, it is 0.75 W/(m K), or 99% as much. That includes 0.53 W/(m K) of tunnelling, which was calculated again with the walls' scattering added to the modes' widths. Of the heat in those grains, tunnelling aside, half is carried below 40 cm⁻¹ and nine tenths below 191, and the lowest three branches carry 61%. With tunnelling, the conductivity within such a grain is 0.82 W/(m K) along a, 0.77 along b and 0.63 along c. Tunnelling isn't calculated again for the mean values without four-phonon scattering and with one isotope of each element, but is held at 0.53 W/(m K).", "By the fitted force constants, the lowest optical mode at Γ is 49 cm⁻¹, moving the atoms mostly along b, with 87% of its kinetic energy on Ba (80% on Ba2); and the lowest mode of the waves that double the cell, at q = (0, 0, 1/2), is 29 cm⁻¹, moving the atoms mostly along a, with 41% of its kinetic energy on Ba (23% on Ba3 and 14% on Ba2), 29% on La (17% on La1 and 12% on La2) and 20% on O. Under 40 cm⁻¹ the fit can be off by tens of cm⁻¹, and can hide a weak instability. A mode can be low because its atoms are heavy, so these shares needn't show which atom is held most loosely.", "At 600 K its phonons are strongly damped. Heat then also shifts their frequencies, which is left out, and can change the value by a third or more. The widths and the four-phonon share may be too high, and the conductivity too low, since the crystal has stiff bonds, with phonons up to 1547 cm⁻¹, and where such bonds swing, as in a molecular ion, this method can overstate four-phonon scattering.", "A separate calculation of its harmonic spectrum, by frozen waves, found no imaginary mode at its own wavevectors."]}, "run_times": {"this_property": ["Drawing of randomly displaced supercells: 9 s on 4 vCPUs (AMD EPYC).", "r²SCAN single point, 74 runs: from 8 s (162 atoms, 1 k-point) to 1.8 min (270 atoms, 2 k-points) on 16 vCPUs, summing to 50 min.", "r²SCAN DFPT permittivity and Born charges with their ground state (54 atoms, 25 k-points, further k-points of its own for the field's response): 51 s on 16 vCPUs (Intel Xeon).", "phono3py and FourPhonon, phonon Boltzmann transport with three-phonon scattering and randomly sampled four-phonon processes, after a fit of force constants to given forces (54 atoms, 90 three-phonon q-points): 36 min on 16 vCPUs (AMD EPYC).", "Together these used 23 vCPU-hours."]}}